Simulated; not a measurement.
{"formula": "NpAm2N4", "space_group": "Pbam", "property": "band gap", "method": {"name": "HSE06, without phonons or spin–orbit coupling", "program": "our DFT code", "known_error": "We have no test on such magnets, and in our tests on four magnetic dioxides of actinides HSE06 missed the measured gap by 0.3 eV on average."}, "notes": ["Whether the gap is direct is judged in the zone of the magnetic cell, which is twice as large as the crystal's primitive cell and folds its bands.", "With americium this gap may depend on the code: in our one test, of its diiodide, VASP's was 0.4 eV narrower than our DFT code's.", "HSE06 with spin–orbit coupling isn't set up here for magnets.", "Spin–orbit coupling, which is left out, splits a partly filled f shell, and may change this gap markedly.", "The remaining notes are on the crystal's structure and ground state.", "Nearly all the compounds of Am from which the hull is built are copies of like elements' compounds, so a missing competing phase is likelier than usual.", "r²SCAN can give a metal moments that are too large, or that the real one lacks, and can choose the wrong order."], "caution": "The crystal's structure or ground state is in some doubt; see the notes after the results.", "values": {"band_gap_eV": 1.7, "gap_type": "indirect", "least_direct_gap_eV": 2.08, "band_gap_with_spin_orbit_eV": null}, "structure": {"cell": {"a": 5.874, "b": 9.866, "c": 3.567}, "sites": [["Np", "2a", 0, 0, 0], ["Am", "4h", 0.0625, 0.3227, 0.5], ["N", "4g", 0.1387, 0.8109, 0], ["N", "4h", 0.23, 0.0418, 0.5]], "relaxed_in": "r²SCAN", "starting_structure": "a guess, made by putting other elements into another crystal's structure, with its cell estimated from like compounds, by learned potentials and a fit to DFT's volumes"}, "ground_state": {"method": "r²SCAN", "program": "our DFT code", "energy_above_hull_meV_per_atom": 0, "band_gap_eV": 0.0, "band_gap_with_spin_orbit_eV": 0.0, "magnetic_order": "antiferromagnetic", "kind_of_order_is_decided_in_this_method": false}, "notes_on_the_results": {"notes": ["The structure was relaxed as a metal's, since r²SCAN leaves it no gap.", "The remaining notes are on the crystal's structure and ground state.", "A partly filled 5f shell has several states in r²SCAN, and a calculation can end in one that is up to 0.1 eV per atom above the lowest, with another gap and another ranking of the magnetic orders. In our tests, r²SCAN's volumes for metals with moments on uranium, plutonium or americium ran from 6% too small to 15% too large. In our tests against measurement, r²SCAN bound trivalent americium too weakly, by about 0.8 eV for each Am atom, and tetravalent by 0.4. So it can make americium divalent where it really isn't.", "The ground state's moments on neptunium and americium are the spins alone, without the orbital moments that spin–orbit coupling brings. The real moments on neptunium and americium, and their order, may be quite different, and in many such metals they vanish.", "The magnetic order is undecided, since the lowest states are too close to rank with confidence.", "DFT can miss strong correlation in the 5f bands of neptunium and americium, so the real states at the Fermi level may be quite different.", "Spin–orbit coupling takes the ground state's density of states at the Fermi level from 0.26 to 1.16 per eV per atom. So large a change may come from a sharp peak, and is then unreliable."]}, "run_times": {"this_property": ["Our DFT code, HSE06 single point with band energies, 2 runs (28 atoms, 54 k-points, bands at 9 k-points, spin-polarised): 27 to 61 min each on 32 vCPUs (Intel Xeon).", "Our DFT code, PBEsol+U single point, with its SCF unconverged (28 atoms, 8 k-points, spin-polarised): 2.6 min on 4 vCPUs (Intel Xeon).", "Our DFT code, PBEsol+U single point, 2 runs (28 atoms, 8 k-points, spin-polarised): 52 s to 4.9 min each on 4 vCPUs (Intel Xeon).", "Our DFT code, PBEsol+U search for the lowest filling of the orbitals (28 atoms, 8 k-points, spin-polarised, light settings): 13 min on 4 vCPUs (Intel Xeon).", "Together these used 48 vCPU-hours."]}}